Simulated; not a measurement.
{"formula": "Re2P", "space_group": "Pnma", "property": "relaxed structure and ground state", "method": {"name": "PBEsol", "program": "dft", "in_general": "The crystal is relaxed with density functional theory in a plane-wave PAW code, using PBEsol, a GGA functional, with spin. DFT starts from a learned potential's guess (PET-MAD or PET-OMat) where that lies near the starting structure, and from the starting structure too where the guess goes far. A few collinear magnetic orders are tried wherever a moment survives, and the relaxation keeps the starting symmetry unless such an order lowers it. All this is at 0 K, for perfectly ordered crystals, without zero-point energy, spin–orbit coupling, a Hubbard U or long-range dispersion forces."}, "structure": {"cell": {"a": 5.529, "b": 2.925, "c": 10.005}, "sites": [["Re", "4c", 0.1456, 0.25, 0.2137], ["Re", "4c", 0.174, 0.25, 0.9353], ["P", "4c", 0.0967, 0.25, 0.6018]], "relaxed_in": "PBEsol", "starting_structure": "a measured one from the Crystallography Open Database", "before_relaxation": {"space_group": "Pnma", "cell": {"a": 5.54, "b": 2.939, "c": 10.04}, "sites": [["Re", "4c", 0.148, 0.25, 0.215], ["Re", "4c", 0.1705, 0.25, 0.9345], ["P", "4c", 0.105, 0.25, 0.61]]}}, "values": {"volume_Å3_per_atom": 13.48, "density_g_per_cm3": 16.56, "formation_energy_eV_per_atom": -0.369, "band_gap_eV": 0.0, "magnetic_order": "none"}, "measured": ["Measured at an unlisted temperature: a = 5.540 Å, b = 2.939 Å and c = 10.040 Å (Wyckoff, Crystal Structures, volume 1, 1963; COD 9009204). The relaxed volume is 1.0% smaller. In the measured cell, the relaxed fractional coordinates put every atom within 0.10 Å of its measured place."], "notes_on_the_results": {"notes": ["Relaxed Re₂P: space group Pnma, 12 atoms in the primitive cell, 13.48 Å³ per atom, 16.56 g/cm³", "Neighbours: Re1 has 4 P (2 at 2.33 and 2 at 2.71 Å, the nearest two 78° apart) and 9 Re at 2.74 to 2.92 Å. Re2 has 3 P (1 at 2.37 and 2 at 2.55 Å) and 9 Re at 2.74 to 2.92 Å [1 more P at 3.21 Å]. P has 7 Re at 2.33 to 2.71 Å and 2 P at 2.73 Å.", "Formation energy: −0.369 eV per atom, from hcp Re (space group P6_3/mmc) and black P (space group Cmce; measured enthalpies usually start from red P or else from white P, which lies higher).", "Magnetism: no moments. No lower state came from starting with parallel spins.", "Band gap (PBEsol): none, so it is a metal. The density of states at the Fermi level, averaged over about 0.1 eV, is 0.44 per eV per atom."]}, "run_times": {"this_calculation": ["PBEsol single point, 5 runs (12 atoms): from 7 s (60 k-points, spin-polarised) to 20 s (546 k-points) on 4 vCPUs (AMD EPYC), summing to 60 s.", "PBEsol relaxation, 2 runs (12 atoms): 9 s (240 k-points, 7 steps) and 9 s (546 k-points, 6 steps) on 16 vCPUs (AMD EPYC).", "PBEsol single point with band energies (12 atoms, 270 k-points, bands at 255 k-points): 16 s on 16 vCPUs (AMD EPYC).", "Together these used 13 vCPU-minutes."]}}